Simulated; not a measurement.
{"formula": "NiPdSb", "space_group": "P4/nmm", "property": "Bader charges", "method": {"name": "r²SCAN, with Bader's analysis of the density", "program": "our DFT code", "known_error": "In our tests on over 100 crystals, our DFT code's and VASP's mean charges of an element differed by 0.01 e in the median, and by about 0.3 e at most, in perchlorates, where our DFT code's match a calculation with all the electrons."}, "notes": ["A Bader charge is not an oxidation state: in a salt it's usually smaller, and in an alloy it also counts how the atoms share the space.", "Our own script averages the atoms' charges, and gives any maximum of the density on a bond between two like atoms of a non-metal or metalloid to those atoms.", "Electrons between the atoms, as in an electride, count as an atom's unless the density has a maximum there.", "The values leave out spin–orbit coupling."], "structure": {"origin_choice": 2, "cell": {"a": 3.975, "c": 6.186}, "sites": [["Ni", "2a", 0.75, 0.25, 0], ["Pd", "2c", 0.25, 0.25, 0.3021], ["Sb", "2c", 0.25, 0.25, 0.7373]], "relaxed_in": "r²SCAN", "starting_structure": "a calculated one from the Alexandria database"}, "values": {"mean_charges_e": {"Ni": -0.02, "Pd": -0.31, "Sb": 0.33}, "mean_basin_volumes_Å3": {"Ni": 11.4, "Pd": 17.9, "Sb": 19.5}}, "ground_state": {"method": "r²SCAN", "program": "our DFT code", "energy_above_hull_meV_per_atom": 47, "magnetic_order": "none"}, "run_times": {"this_property": ["Our DFT code, r²SCAN single point with Bader charges (6 atoms, 968 k-points): 21 s on 4 vCPUs (AMD EPYC)."]}}